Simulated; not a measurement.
{"series": "the O vacancy in a stack of amorphous Al₂O₃ on amorphous InGaZnO₄, by its depth at interface 2, amorphous InGaZnO₄ over amorphous Al₂O₃", "what_changes": "its depth, and with it the local bonds and strain, and the potential of any built-in field, which in a glass is an accident of this small cell", "about": "These values are gathered from the members' own records, and the series may have further members that aren't given here. A pair of members is compared in the methods that have both. The methods disagree on it if two put it in opposite orders, each by more than any stated margin, and it's otherwise too close to tell if one is within that margin. Signs are counted likewise. A percentage is null where the mean size is within the margin. Agreement between methods doesn't show that they're right.", "quantities": [{"quantity": "the level +2/+1, in eV over the valence edge of amorphous InGaZnO₄", "methods_and_checks": ["Plane-wave PAW DFT, with waves that fade out about a cutoff of 510 eV and end at 561, the one k-point (¼, ¼, ¼) and 0.01 eV of Gaussian smearing. The meta-GGA r²SCAN and the screened hybrid HSE06 each relaxed all the atoms, at a fixed lattice. Each cell is a periodic stack of 200 to 350 atoms or so, and a charge's images are corrected for in a model of layered dielectrics. Each charge has the lowest form that a search found near that site with the charge kept at the defect. Where a level lies outside the stack's gap, one of its charges is only metastable, and may lie several eV over a form that gives its carrier to the bands. A layer's band edges are calculated apart, in the same functional on a k-mesh, and lined up by the potential at its inner atoms. They are the bulk material's, and lack a thin layer's confinement, though a monolayer's are those of the lone sheet. A crystal's have r²SCAN's shift from spin–orbit coupling, which nothing else has, and a glass's lie in the tails of its bands. Against 10 measured levels of dangling bonds at Si and SiC under SiO₂, HSE06 was 0.58 eV off on average (28% of the gap). That failed our check, as it did no better between like cases than predicting no change. On Si its +1/0 levels were on average 0.31 eV too low (28%), and its 0/−1 levels 0.13 eV too high (12%). On SiC those of a C adatom over a second-layer C, which may not be the measured centre, were 2.01 eV too high (62%). Against 46 measured levels of main-group defects in bulk crystals, placed in the middle of such stacks' channels, HSE06 gave a value for 43, and was 0.13 eV off on average (7% of the gap). That missed our marks, but beat predicting no change between like cases. Against 24 measured levels of transition metals placed likewise, HSE06 was 0.18 eV off on average (13% of the gap). That passed our check. Against 9 measured levels in insulators, which are less surely assigned, HSE06 gave a value for 7, and was 0.54 eV off on average (8% of the insulator's calculated gap), mostly too low. That missed our marks, but beat predicting no change between like cases. Against 36 measured valence offsets at insulators, HSE06 was 0.73 eV off on average (36% of their size), mostly too low. That missed our marks, but beat predicting no change between like cases. HSE06's isotropic hyperfine couplings were a median of 22% from 9 measured ones. That missed our marks, but beat predicting no change between like cases. No vacancy was annealed. An ionic glass can close up around an ionised one, so charge +2 may reach lower forms, which would raise its levels. In two bulk cells of amorphous IGZO, anneals gained 0.5 to 0.9 eV, though much of that may have been the glass's own ageing."], "members": [{"member": "5.1 Å into the amorphous Al₂O₃ from interface 2, amorphous InGaZnO₄ over amorphous Al₂O₃ (at O234, which was bonded to three Al)", "note": "In HSE06 these two charges are never the lowest together. In r²SCAN charge +2 lies 0.22 eV lower, by its relaxation alone, once the defect has moved to a site nearby, which isn't counted here. In HSE06's charge +2 the stack has rebonded well beyond the defect, and an atom over 5 Å away has moved by over 1 Å. Its energy and levels include that rearrangement. A cell of twice the area moves HSE06's energy of charge +2 by +0.34 eV, so the values aren't converged to better than that. In a cell of twice the area, charge +2 relaxed to other bonds, which is part of its change there.", "HSE06": 4.72, "HISS": 5.38, "TASK": 4.38, "r²SCAN": 3.89}, {"member": "4.2 Å into the amorphous Al₂O₃ from interface 2, amorphous InGaZnO₄ over amorphous Al₂O₃ (at O236, which was bonded to three Al)", "note": "In HSE06 these two charges are never the lowest together. A cell of twice the area moves HSE06's energy of charge +2 by +0.34 eV, so the values aren't converged to better than that. In a cell of twice the area, charge 0 relaxed to other bonds, which is part of its change there. In a cell of twice the area, charge +1 ended with carriers in the bands, and with the stack rearranged far from the defect, so it may be bound only by the small cell.", "HSE06": 5.47, "HISS": 6.15, "TASK": 5.06}, {"member": "3.1 Å into the amorphous Al₂O₃ from interface 2, amorphous InGaZnO₄ over amorphous Al₂O₃ (at O124, which was bonded to three Al)", "note": "In HSE06 these two charges are never the lowest together.", "HSE06": 4.14, "HISS": 4.78, "TASK": 3.49, "r²SCAN": 3.2}, {"member": "2.0 Å into the amorphous Al₂O₃ from interface 2, amorphous InGaZnO₄ over amorphous Al₂O₃ (at O73, which was bonded to two Al)", "note": "In HSE06 these two charges are never the lowest together. In HSE06's charge +2 the atoms that have moved or rebonded reach nearly or right across the cell, so that form may need its own periodic images. In a cell of twice the area, charge +1 ended with carriers in the bands, and with the stack rearranged far from the defect, so it may be bound only by the small cell.", "HSE06": 4.83, "HISS": 5.49, "TASK": 4.2, "r²SCAN": 3.86}, {"member": "1.4 Å into the amorphous Al₂O₃ from interface 2, amorphous InGaZnO₄ over amorphous Al₂O₃ (at O194, which was bonded to three Al)", "note": "In HSE06 these two charges are never the lowest together. In r²SCAN charge +2 lies 1.99 eV lower, by its relaxation alone, once the defect has moved to a site nearby, which isn't counted here. A cell of twice the area moves HSE06's energy of charge +2 by +0.25 eV, so the values aren't converged to better than that.", "HSE06": 4.52, "HISS": 5.13, "TASK": 3.84, "r²SCAN": 3.53}, {"member": "0.4 Å into the amorphous Al₂O₃ from interface 2, amorphous InGaZnO₄ over amorphous Al₂O₃ (at O214, which was bonded to two Al and two In)", "note": "In HSE06 these two charges are never the lowest together. In HSE06 these atoms have left their sites in the clean stack, by up to 1.7 Å: in charge +2, Zn46, Zn49, Al148 and Al177. The energies and levels of such a charge include that rearrangement. In a cell of twice the area, charge +1 relaxed to other bonds, which is part of its change there. In HSE06's charge +2 the atoms that have moved or rebonded reach nearly or right across the cell, so that form may need its own periodic images. ", "HSE06": 3.71, "HISS": 4.36, "TASK": 2.97, "r²SCAN": 2.66}, {"member": "0.7 Å into the amorphous InGaZnO₄ from interface 2, amorphous InGaZnO₄ over amorphous Al₂O₃ (at O135, which was bonded to one Al, one Ga and one In)", "note": "In HSE06 these two charges are never the lowest together. In a cell of twice the area, charge +2 relaxed to other bonds, which is part of its change there.", "HSE06": 3.96, "HISS": 4.63, "TASK": 3.14, "r²SCAN": 2.97}, {"member": "1.6 Å into the amorphous InGaZnO₄ from interface 2, amorphous InGaZnO₄ over amorphous Al₂O₃ (at O109, which was bonded to two In and two Zn)", "note": "In HSE06 these two charges are never the lowest together. In HSE06's charge +2 and +1 the stack has rebonded well beyond the defect, and an atom over 5 Å away has moved by over 1 Å. Its energy and levels include that rearrangement.", "HSE06": 3.13, "HISS": 3.78, "TASK": 2.35, "r²SCAN": 2.14}, {"member": "2.5 Å into the amorphous InGaZnO₄ from interface 2, amorphous InGaZnO₄ over amorphous Al₂O₃ (at O76, which was bonded to two In, one Ga and one Zn)", "note": "In HSE06 these two charges are never the lowest together. In r²SCAN charge +2 lies 2.48 eV lower, by its relaxation alone, once the defect has moved to a site nearby, which isn't counted here. In r²SCAN charge +1 lies 0.47 eV lower, by its relaxation alone, once the defect has moved to a site nearby, which isn't counted here. In charge +1 the atoms ended in different forms in HSE06 and r²SCAN, so part of their difference is one of structure. In a cell of twice the area, charge +1 relaxed to other bonds, which is part of its change there. In HSE06's charge 0 the atoms that have moved or rebonded reach nearly or right across the cell, so that form may need its own periodic images. A cell of twice the area gave no check of it.", "HISS": 3.86, "TASK": 2.22, "r²SCAN": 2.05}, {"member": "3.9 Å into the amorphous InGaZnO₄ from interface 2, amorphous InGaZnO₄ over amorphous Al₂O₃ (at O238, which was bonded to three Ga and one Zn)", "note": "In HSE06 these two charges are never the lowest together. In HSE06's charge +2 the atoms that have moved or rebonded reach nearly or right across the cell, so that form may need its own periodic images. In HSE06 the far atoms' potential fits the model of charge +2 and +1 poorly, so its correction is less sure."}, {"member": "5.1 Å into the amorphous InGaZnO₄ from interface 2, amorphous InGaZnO₄ over amorphous Al₂O₃ (at O91, which was bonded to two In and two Zn)", "note": "In HSE06 these two charges are never the lowest together. In HSE06 these atoms have left their sites in the clean stack, by up to 1.6 Å: in charge +2, Zn41. The energies and levels of such a charge include that rearrangement. In HSE06's charge +2 the stack has rebonded well beyond the defect, and an atom over 5 Å away has moved by over 1 Å. Its energy and levels include that rearrangement. In a cell of twice the area, charge +1 and 0 relaxed to other bonds, which is part of its change there. In HSE06's charge +2 the atoms that have moved or rebonded reach nearly or right across the cell, so that form may need its own periodic images. A cell of twice the area gave no check of it."}, {"member": "6.6 Å into the amorphous InGaZnO₄ from interface 2, amorphous InGaZnO₄ over amorphous Al₂O₃ (at O95, which was bonded to two Ga, one In and one Zn)", "note": "In HSE06 these two charges are never the lowest together. In HSE06 these atoms have left their sites in the clean stack, by up to 1.8 Å: in charge +1, Zn60 and O242; in charge 0, Zn60, O140 and O242. The energies and levels of such a charge include that rearrangement. In HSE06's charge +1 and 0 the atoms that have moved or rebonded reach nearly or right across the cell, so that form may need its own periodic images. ", "HSE06": 2.76, "r²SCAN": 1.97}]}, {"quantity": "the level +2/0, in eV over the valence edge of amorphous InGaZnO₄", "methods_and_checks": ["Plane-wave PAW DFT, with waves that fade out about a cutoff of 510 eV and end at 561, the one k-point (¼, ¼, ¼) and 0.01 eV of Gaussian smearing. The meta-GGA r²SCAN and the screened hybrid HSE06 each relaxed all the atoms, at a fixed lattice. Each cell is a periodic stack of 200 to 350 atoms or so, and a charge's images are corrected for in a model of layered dielectrics. Each charge has the lowest form that a search found near that site with the charge kept at the defect. Where a level lies outside the stack's gap, one of its charges is only metastable, and may lie several eV over a form that gives its carrier to the bands. A layer's band edges are calculated apart, in the same functional on a k-mesh, and lined up by the potential at its inner atoms. They are the bulk material's, and lack a thin layer's confinement, though a monolayer's are those of the lone sheet. A crystal's have r²SCAN's shift from spin–orbit coupling, which nothing else has, and a glass's lie in the tails of its bands. Against 10 measured levels of dangling bonds at Si and SiC under SiO₂, HSE06 was 0.58 eV off on average (28% of the gap). That failed our check, as it did no better between like cases than predicting no change. On Si its +1/0 levels were on average 0.31 eV too low (28%), and its 0/−1 levels 0.13 eV too high (12%). On SiC those of a C adatom over a second-layer C, which may not be the measured centre, were 2.01 eV too high (62%). Against 46 measured levels of main-group defects in bulk crystals, placed in the middle of such stacks' channels, HSE06 gave a value for 43, and was 0.13 eV off on average (7% of the gap). That missed our marks, but beat predicting no change between like cases. Against 24 measured levels of transition metals placed likewise, HSE06 was 0.18 eV off on average (13% of the gap). That passed our check. Against 9 measured levels in insulators, which are less surely assigned, HSE06 gave a value for 7, and was 0.54 eV off on average (8% of the insulator's calculated gap), mostly too low. That missed our marks, but beat predicting no change between like cases. Against 36 measured valence offsets at insulators, HSE06 was 0.73 eV off on average (36% of their size), mostly too low. That missed our marks, but beat predicting no change between like cases. HSE06's isotropic hyperfine couplings were a median of 22% from 9 measured ones. That missed our marks, but beat predicting no change between like cases. No vacancy was annealed. An ionic glass can close up around an ionised one, so charge +2 may reach lower forms, which would raise its levels. In two bulk cells of amorphous IGZO, anneals gained 0.5 to 0.9 eV, though much of that may have been the glass's own ageing."], "members": [{"member": "5.1 Å into the amorphous Al₂O₃ from interface 2, amorphous InGaZnO₄ over amorphous Al₂O₃ (at O234, which was bonded to three Al)", "note": "In r²SCAN charge +2 lies 0.22 eV lower, by its relaxation alone, once the defect has moved to a site nearby, which isn't counted here. In HSE06's charge +2 the stack has rebonded well beyond the defect, and an atom over 5 Å away has moved by over 1 Å. Its energy and levels include that rearrangement. A cell of twice the area moves HSE06's energy of charge +2 by +0.34 eV, so the values aren't converged to better than that. In a cell of twice the area, charge +2 relaxed to other bonds, which is part of its change there.", "HSE06": 3.89, "HISS": 4.57, "TASK": 3.41, "r²SCAN": 3.07}, {"member": "4.2 Å into the amorphous Al₂O₃ from interface 2, amorphous InGaZnO₄ over amorphous Al₂O₃ (at O236, which was bonded to three Al)", "note": "A cell of twice the area moves HSE06's energy of charge +2 by +0.34 eV, so the values aren't converged to better than that. In a cell of twice the area, charge 0 relaxed to other bonds, which is part of its change there. In a cell of twice the area, charge +1 ended with carriers in the bands, and with the stack rearranged far from the defect, so it may be bound only by the small cell.", "HSE06": 4.7, "HISS": 5.41, "TASK": 4.08, "r²SCAN": 3.85}, {"member": "3.1 Å into the amorphous Al₂O₃ from interface 2, amorphous InGaZnO₄ over amorphous Al₂O₃ (at O124, which was bonded to three Al)", "HSE06": 3.84, "HISS": 4.52, "TASK": 3.27, "r²SCAN": 2.95}, {"member": "2.0 Å into the amorphous Al₂O₃ from interface 2, amorphous InGaZnO₄ over amorphous Al₂O₃ (at O73, which was bonded to two Al)", "note": "In HSE06's charge +2 the atoms that have moved or rebonded reach nearly or right across the cell, so that form may need its own periodic images. In a cell of twice the area, charge +1 ended with carriers in the bands, and with the stack rearranged far from the defect, so it may be bound only by the small cell.", "HSE06": 3.85, "HISS": 4.53, "TASK": 3.24, "r²SCAN": 2.96}, {"member": "1.4 Å into the amorphous Al₂O₃ from interface 2, amorphous InGaZnO₄ over amorphous Al₂O₃ (at O194, which was bonded to three Al)", "note": "In r²SCAN charge +2 lies 1.99 eV lower, by its relaxation alone, once the defect has moved to a site nearby, which isn't counted here. A cell of twice the area moves HSE06's energy of charge +2 by +0.25 eV, so the values aren't converged to better than that.", "HSE06": 3.57, "HISS": 4.22, "TASK": 2.77}, {"member": "0.4 Å into the amorphous Al₂O₃ from interface 2, amorphous InGaZnO₄ over amorphous Al₂O₃ (at O214, which was bonded to two Al and two In)", "note": "In HSE06 these atoms have left their sites in the clean stack, by up to 1.7 Å: in charge +2, Zn46, Zn49, Al148 and Al177. The energies and levels of such a charge include that rearrangement. In a cell of twice the area, charge +1 relaxed to other bonds, which is part of its change there. In HSE06's charge +2 the atoms that have moved or rebonded reach nearly or right across the cell, so that form may need its own periodic images. ", "HSE06": 3.07, "HISS": 3.69, "r²SCAN": 2.13}, {"member": "0.7 Å into the amorphous InGaZnO₄ from interface 2, amorphous InGaZnO₄ over amorphous Al₂O₃ (at O135, which was bonded to one Al, one Ga and one In)", "note": "In a cell of twice the area, charge +2 relaxed to other bonds, which is part of its change there.", "HSE06": 2.85, "HISS": 3.46, "TASK": 2.05, "r²SCAN": 1.94}, {"member": "1.6 Å into the amorphous InGaZnO₄ from interface 2, amorphous InGaZnO₄ over amorphous Al₂O₃ (at O109, which was bonded to two In and two Zn)", "note": "In HSE06's charge +2 and +1 the stack has rebonded well beyond the defect, and an atom over 5 Å away has moved by over 1 Å. Its energy and levels include that rearrangement.", "HISS": 3.24, "TASK": 1.95, "r²SCAN": 1.73}, {"member": "2.5 Å into the amorphous InGaZnO₄ from interface 2, amorphous InGaZnO₄ over amorphous Al₂O₃ (at O76, which was bonded to two In, one Ga and one Zn)", "note": "In r²SCAN charge +2 lies 2.48 eV lower, by its relaxation alone, once the defect has moved to a site nearby, which isn't counted here. In r²SCAN charge +1 lies 0.47 eV lower, by its relaxation alone, once the defect has moved to a site nearby, which isn't counted here. In charge +1 the atoms ended in different forms in HSE06 and r²SCAN, so part of their difference is one of structure. In a cell of twice the area, charge +1 relaxed to other bonds, which is part of its change there. In HSE06's charge 0 the atoms that have moved or rebonded reach nearly or right across the cell, so that form may need its own periodic images. A cell of twice the area gave no check of it.", "HSE06": 2.09, "HISS": 2.65, "TASK": 1.46, "r²SCAN": 1.26}, {"member": "3.9 Å into the amorphous InGaZnO₄ from interface 2, amorphous InGaZnO₄ over amorphous Al₂O₃ (at O238, which was bonded to three Ga and one Zn)", "note": "In HSE06's charge +2 the atoms that have moved or rebonded reach nearly or right across the cell, so that form may need its own periodic images. In HSE06 the far atoms' potential fits the model of charge +2 and +1 poorly, so its correction is less sure.", "HSE06": 3.25, "HISS": 3.86, "TASK": 2.53, "r²SCAN": 2.32}, {"member": "5.1 Å into the amorphous InGaZnO₄ from interface 2, amorphous InGaZnO₄ over amorphous Al₂O₃ (at O91, which was bonded to two In and two Zn)", "note": "In HSE06 these atoms have left their sites in the clean stack, by up to 1.6 Å: in charge +2, Zn41. The energies and levels of such a charge include that rearrangement. In HSE06's charge +2 the stack has rebonded well beyond the defect, and an atom over 5 Å away has moved by over 1 Å. Its energy and levels include that rearrangement. In a cell of twice the area, charge +1 and 0 relaxed to other bonds, which is part of its change there. In HSE06's charge +2 the atoms that have moved or rebonded reach nearly or right across the cell, so that form may need its own periodic images. A cell of twice the area gave no check of it.", "HSE06": 2.68, "HISS": 3.32, "TASK": 1.89}, {"member": "6.6 Å into the amorphous InGaZnO₄ from interface 2, amorphous InGaZnO₄ over amorphous Al₂O₃ (at O95, which was bonded to two Ga, one In and one Zn)", "note": "In HSE06 these atoms have left their sites in the clean stack, by up to 1.8 Å: in charge +1, Zn60 and O242; in charge 0, Zn60, O140 and O242. The energies and levels of such a charge include that rearrangement. In HSE06's charge +1 and 0 the atoms that have moved or rebonded reach nearly or right across the cell, so that form may need its own periodic images. ", "HSE06": 2.5, "HISS": 3.01, "TASK": 1.94, "r²SCAN": 1.68}]}, {"quantity": "the level +1/0, in eV over the valence edge of amorphous InGaZnO₄", "methods_and_checks": ["Plane-wave PAW DFT, with waves that fade out about a cutoff of 510 eV and end at 561, the one k-point (¼, ¼, ¼) and 0.01 eV of Gaussian smearing. The meta-GGA r²SCAN and the screened hybrid HSE06 each relaxed all the atoms, at a fixed lattice. Each cell is a periodic stack of 200 to 350 atoms or so, and a charge's images are corrected for in a model of layered dielectrics. Each charge has the lowest form that a search found near that site with the charge kept at the defect. Where a level lies outside the stack's gap, one of its charges is only metastable, and may lie several eV over a form that gives its carrier to the bands. A layer's band edges are calculated apart, in the same functional on a k-mesh, and lined up by the potential at its inner atoms. They are the bulk material's, and lack a thin layer's confinement, though a monolayer's are those of the lone sheet. A crystal's have r²SCAN's shift from spin–orbit coupling, which nothing else has, and a glass's lie in the tails of its bands. Against 10 measured levels of dangling bonds at Si and SiC under SiO₂, HSE06 was 0.58 eV off on average (28% of the gap). That failed our check, as it did no better between like cases than predicting no change. On Si its +1/0 levels were on average 0.31 eV too low (28%), and its 0/−1 levels 0.13 eV too high (12%). On SiC those of a C adatom over a second-layer C, which may not be the measured centre, were 2.01 eV too high (62%). Against 46 measured levels of main-group defects in bulk crystals, placed in the middle of such stacks' channels, HSE06 gave a value for 43, and was 0.13 eV off on average (7% of the gap). That missed our marks, but beat predicting no change between like cases. Against 24 measured levels of transition metals placed likewise, HSE06 was 0.18 eV off on average (13% of the gap). That passed our check. Against 9 measured levels in insulators, which are less surely assigned, HSE06 gave a value for 7, and was 0.54 eV off on average (8% of the insulator's calculated gap), mostly too low. That missed our marks, but beat predicting no change between like cases. Against 36 measured valence offsets at insulators, HSE06 was 0.73 eV off on average (36% of their size), mostly too low. That missed our marks, but beat predicting no change between like cases. HSE06's isotropic hyperfine couplings were a median of 22% from 9 measured ones. That missed our marks, but beat predicting no change between like cases. No vacancy was annealed. An ionic glass can close up around an ionised one, so charge +2 may reach lower forms, which would raise its levels. In two bulk cells of amorphous IGZO, anneals gained 0.5 to 0.9 eV, though much of that may have been the glass's own ageing."], "members": [{"member": "5.1 Å into the amorphous Al₂O₃ from interface 2, amorphous InGaZnO₄ over amorphous Al₂O₃ (at O234, which was bonded to three Al)", "note": "In HSE06 these two charges are never the lowest together. In r²SCAN charge +2 lies 0.22 eV lower, by its relaxation alone, once the defect has moved to a site nearby, which isn't counted here. In HSE06's charge +2 the stack has rebonded well beyond the defect, and an atom over 5 Å away has moved by over 1 Å. Its energy and levels include that rearrangement. A cell of twice the area moves HSE06's energy of charge +2 by +0.34 eV, so the values aren't converged to better than that. In a cell of twice the area, charge +2 relaxed to other bonds, which is part of its change there.", "HISS": 3.75, "TASK": 2.44}, {"member": "4.2 Å into the amorphous Al₂O₃ from interface 2, amorphous InGaZnO₄ over amorphous Al₂O₃ (at O236, which was bonded to three Al)", "note": "In HSE06 these two charges are never the lowest together. A cell of twice the area moves HSE06's energy of charge +2 by +0.34 eV, so the values aren't converged to better than that. In a cell of twice the area, charge 0 relaxed to other bonds, which is part of its change there. In a cell of twice the area, charge +1 ended with carriers in the bands, and with the stack rearranged far from the defect, so it may be bound only by the small cell.", "HSE06": 3.92, "HISS": 4.66, "TASK": 3.1}, {"member": "3.1 Å into the amorphous Al₂O₃ from interface 2, amorphous InGaZnO₄ over amorphous Al₂O₃ (at O124, which was bonded to three Al)", "note": "In HSE06 these two charges are never the lowest together.", "HSE06": 3.54, "HISS": 4.26, "TASK": 3.05, "r²SCAN": 2.71}, {"member": "2.0 Å into the amorphous Al₂O₃ from interface 2, amorphous InGaZnO₄ over amorphous Al₂O₃ (at O73, which was bonded to two Al)", "note": "In HSE06 these two charges are never the lowest together. In HSE06's charge +2 the atoms that have moved or rebonded reach nearly or right across the cell, so that form may need its own periodic images. In a cell of twice the area, charge +1 ended with carriers in the bands, and with the stack rearranged far from the defect, so it may be bound only by the small cell.", "HSE06": 2.88, "HISS": 3.57, "TASK": 2.27, "r²SCAN": 2.06}, {"member": "1.4 Å into the amorphous Al₂O₃ from interface 2, amorphous InGaZnO₄ over amorphous Al₂O₃ (at O194, which was bonded to three Al)", "note": "In HSE06 these two charges are never the lowest together. In r²SCAN charge +2 lies 1.99 eV lower, by its relaxation alone, once the defect has moved to a site nearby, which isn't counted here. A cell of twice the area moves HSE06's energy of charge +2 by +0.25 eV, so the values aren't converged to better than that.", "HSE06": 2.61, "HISS": 3.3, "TASK": 1.7, "r²SCAN": 1.73}, {"member": "0.4 Å into the amorphous Al₂O₃ from interface 2, amorphous InGaZnO₄ over amorphous Al₂O₃ (at O214, which was bonded to two Al and two In)", "note": "In HSE06 these two charges are never the lowest together. In HSE06 these atoms have left their sites in the clean stack, by up to 1.7 Å: in charge +2, Zn46, Zn49, Al148 and Al177. The energies and levels of such a charge include that rearrangement. In a cell of twice the area, charge +1 relaxed to other bonds, which is part of its change there. In HSE06's charge +2 the atoms that have moved or rebonded reach nearly or right across the cell, so that form may need its own periodic images. ", "HISS": 3.01, "r²SCAN": 1.6}, {"member": "0.7 Å into the amorphous InGaZnO₄ from interface 2, amorphous InGaZnO₄ over amorphous Al₂O₃ (at O135, which was bonded to one Al, one Ga and one In)", "note": "In HSE06 these two charges are never the lowest together. In a cell of twice the area, charge +2 relaxed to other bonds, which is part of its change there.", "HSE06": 1.74, "HISS": 2.29, "TASK": 0.96, "r²SCAN": 0.9}, {"member": "1.6 Å into the amorphous InGaZnO₄ from interface 2, amorphous InGaZnO₄ over amorphous Al₂O₃ (at O109, which was bonded to two In and two Zn)", "note": "In HSE06 these two charges are never the lowest together. In HSE06's charge +2 and +1 the stack has rebonded well beyond the defect, and an atom over 5 Å away has moved by over 1 Å. Its energy and levels include that rearrangement.", "HSE06": 2.13, "HISS": 2.7, "TASK": 1.55, "r²SCAN": 1.31}, {"member": "2.5 Å into the amorphous InGaZnO₄ from interface 2, amorphous InGaZnO₄ over amorphous Al₂O₃ (at O76, which was bonded to two In, one Ga and one Zn)", "note": "In HSE06 these two charges are never the lowest together. In r²SCAN charge +2 lies 2.48 eV lower, by its relaxation alone, once the defect has moved to a site nearby, which isn't counted here. In r²SCAN charge +1 lies 0.47 eV lower, by its relaxation alone, once the defect has moved to a site nearby, which isn't counted here. In charge +1 the atoms ended in different forms in HSE06 and r²SCAN, so part of their difference is one of structure. In a cell of twice the area, charge +1 relaxed to other bonds, which is part of its change there. In HSE06's charge 0 the atoms that have moved or rebonded reach nearly or right across the cell, so that form may need its own periodic images. A cell of twice the area gave no check of it.", "HSE06": 1.12, "HISS": 1.45, "TASK": 0.71, "r²SCAN": 0.46}, {"member": "3.9 Å into the amorphous InGaZnO₄ from interface 2, amorphous InGaZnO₄ over amorphous Al₂O₃ (at O238, which was bonded to three Ga and one Zn)", "note": "In HSE06 these two charges are never the lowest together. In HSE06's charge +2 the atoms that have moved or rebonded reach nearly or right across the cell, so that form may need its own periodic images. In HSE06 the far atoms' potential fits the model of charge +2 and +1 poorly, so its correction is less sure.", "HSE06": 2.67, "HISS": 3.27, "TASK": 1.97}, {"member": "5.1 Å into the amorphous InGaZnO₄ from interface 2, amorphous InGaZnO₄ over amorphous Al₂O₃ (at O91, which was bonded to two In and two Zn)", "note": "In HSE06 these two charges are never the lowest together. In HSE06 these atoms have left their sites in the clean stack, by up to 1.6 Å: in charge +2, Zn41. The energies and levels of such a charge include that rearrangement. In HSE06's charge +2 the stack has rebonded well beyond the defect, and an atom over 5 Å away has moved by over 1 Å. Its energy and levels include that rearrangement. In a cell of twice the area, charge +1 and 0 relaxed to other bonds, which is part of its change there. In HSE06's charge +2 the atoms that have moved or rebonded reach nearly or right across the cell, so that form may need its own periodic images. A cell of twice the area gave no check of it.", "HSE06": 2.02, "HISS": 2.59, "TASK": 1.15, "r²SCAN": 1.14}, {"member": "6.6 Å into the amorphous InGaZnO₄ from interface 2, amorphous InGaZnO₄ over amorphous Al₂O₃ (at O95, which was bonded to two Ga, one In and one Zn)", "note": "In HSE06 these two charges are never the lowest together. In HSE06 these atoms have left their sites in the clean stack, by up to 1.8 Å: in charge +1, Zn60 and O242; in charge 0, Zn60, O140 and O242. The energies and levels of such a charge include that rearrangement. In HSE06's charge +1 and 0 the atoms that have moved or rebonded reach nearly or right across the cell, so that form may need its own periodic images. ", "HSE06": 2.25, "HISS": 2.84, "TASK": 1.45, "r²SCAN": 1.4}]}, {"quantity": "the formation energy of charge +2, in eV, with atoms exchanged with their elements and the Fermi level at the valence edge of amorphous InGaZnO₄"}, {"quantity": "the formation energy of charge +1, in eV, with atoms exchanged with their elements and the Fermi level at the valence edge of amorphous InGaZnO₄"}, {"quantity": "the formation energy of charge 0, in eV, with atoms exchanged with their elements"}]}